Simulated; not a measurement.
{"formula": "ScMg2", "space_group": "Cmcm", "property": "relaxed structure and formation energy", "method": {"name": "r²SCAN", "program": "dft", "known_error": "On alloys and other crystals with few anions or none in our tests, it missed measured formation enthalpies by 0.05 eV per atom and volumes by 1.5% on average. Its competing phases and elements may have used any of our builds. Put on one zero, their energies agreed within 0.13 meV per atom in nine of ten, but about one magnetic run in fifty ended in another state."}, "notes": ["A learned potential took the relaxation's first steps, and DFT finished it. No distortion of lower symmetry was looked for, except any that an order of spins or orbitals brings, so the crystal may be unstable against one.", "The hull is built from a list of measured and predicted phases of these elements, in the same method. Most of those were relaxed by a learned potential and then loosely by DFT, which in a few left the potential's cell as it was.", "In our tests the cohesive energies of 22 transition metals missed by 0.4 eV per atom on average, and a compound carries its elements' errors in proportion.", "The states at the Fermi level are averaged over about 0.1 eV.", "A label such as Mg1 counts that element's sites, in the structure's order.", "The formation energy is relative to hcp Sc (ferromagnetic in r²SCAN, unlike the real metal; the moments lower that metal by about 40 meV per Sc atom) and hcp Mg.", "The relaxed crystal is itself among the listed phases, one from the Materials Project."], "caution": "Some of these results are doubtful; see the notes after them.", "structure": {"cell": {"a": 3.283, "b": 16.404, "c": 5.173}, "sites": [["Sc", "4c", 0, 0.0583, 0.25], ["Mg", "4c", 0, 0.3909, 0.25], ["Mg", "4c", 0, 0.7263, 0.25]], "relaxed_in": "r²SCAN", "before_relaxation": {"source": "a calculated one from the Materials Project", "space_group": "Cmcm", "cell": {"a": 3.27, "b": 16.474, "c": 5.162}, "sites": [["Sc", "4c", 0, 0.0573, 0.25], ["Mg", "4c", 0, 0.3896, 0.25], ["Mg", "4c", 0, 0.7248, 0.25]]}}, "values": {"formation_energy_eV_per_atom": -0.02, "energy_above_hull_meV_per_atom": 15, "cohesive_energy_eV_per_atom": 2.5, "band_gap_eV": 0.0, "states_at_fermi_level_per_eV_per_atom": 0.82, "unenhanced_sommerfeld_coefficient_mJ_per_K2_per_mol_of_atoms": 1.94, "density_g_per_cm3": 2.23, "volume_Å3_per_atom": 23.21, "magnetic_order": "ferromagnetic", "kind_of_order_is_decided_in_this_method": false, "net_moment_μB_per_formula_unit": 0.2, "dimensions_of_bonding": 3, "is_polar": false, "nearest_neighbours_Å": {"Mg–Mg": 3.16, "Sc–Mg": 3.17}, "neighbours": {"Sc": "8 Mg (4 at 3.17, 2 at 3.20 and 2 at 3.21 Å) and 4 Sc (2 at 3.22 and 2 at 3.28 Å) [anticuboctahedron]", "Mg1": "6 Mg (2 at 3.16, 2 at 3.22 and 2 at 3.28 Å) and 6 Sc (4 at 3.17 and 2 at 3.20 Å) [anticuboctahedron]", "Mg2": "10 Mg (6 at 3.16, 2 at 3.22 and 2 at 3.28 Å) and 2 Sc at 3.21 Å [anticuboctahedron]"}, "lowest_mixture_of_other_formulas": [{"formula": "ScMg3", "space_group": "P6_3/mmc", "share_of_atoms": 0.667, "formation_energy_eV_per_atom": -0.033, "structure_is_from": "the Materials Project"}, {"formula": "ScMg", "space_group": "Pm-3m", "share_of_atoms": 0.333, "formation_energy_eV_per_atom": -0.039, "structure_is_from": "the Materials Project"}], "energy_above_that_mixture_meV_per_atom": 15}, "notes_on_the_results": {"notes": ["Another structure of this formula, one built by analogy in space group I4/mmm, lies 8 meV per atom below the crystal. That structure has a formation energy of −0.029 eV per atom and 23.0 Å³ per atom, and is listed with 3 atoms in its primitive cell. On its own mesh of k-points, that structure's gap is zero in r²SCAN.", "The magnetic order is undecided, since the lowest states are too close to rank with confidence. DFT often gives a metal weak moments that the real one lacks, so this one's may not be real."]}, "run_times": {"relaxation_and_ground_state": ["r²SCAN single point, 10 runs: from 3 s (6 atoms, 288 k-points, light settings) to 52 s (6 atoms, 630 k-points, spin-polarised) on 4 vCPUs, summing to 3.8 min.", "r²SCAN relaxation (6 atoms, 288 k-points, 5 steps): 9 s on 4 vCPUs (AMD EPYC 9R45).", "r²SCAN single point with band energies (6 atoms, 630 k-points, bands at 264 k-points, spin-polarised): 73 s on 4 vCPUs (Intel Xeon 6975P-C).", "Together these used 21 vCPU-minutes."]}}